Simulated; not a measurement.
{"formula": "SrTiO3", "space_group": "Pm-3m", "property": "relaxed structure and ground state", "method": {"name": "rVV10", "program": "VASP 6.6.1", "in_general": "The crystal is relaxed with density functional theory in VASP, a plane-wave PAW code, using rVV10, a nonlocal van der Waals functional, with spin. DFT starts from a learned potential's guess (PET-MAD or PET-OMat) where that lies near the starting structure, and from the starting structure too where the guess goes far. A few collinear magnetic orders are tried wherever a moment survives, and the relaxation keeps the starting symmetry unless such an order lowers it. All this is at 0 K, for perfectly ordered crystals, without zero-point energy, spin–orbit coupling or a Hubbard U. VASP gives the energies, forces and stresses, and our own optimiser moves the atoms and the cell, with the stress corrected for the finite cutoff."}, "values": {"volume_Å3_per_atom": 12.3, "density_g_per_cm3": 4.95, "formation_energy_eV_per_atom": -3.384, "band_gap_eV": 1.81, "least_direct_gap_eV": 2.17, "magnetic_order": "none"}, "structure": {"cell": {"a": 3.947}, "sites": [["Sr", "1a", 0, 0, 0], ["Ti", "1b", 0.5, 0.5, 0.5], ["O", "3c", 0, 0.5, 0.5]], "relaxed_in": "rVV10", "starting_structure": "a measured one from the Crystallography Open Database", "before_relaxation": {"space_group": "Pm-3m", "cell": {"a": 3.905}, "sites": [["Sr", "1a", 0, 0, 0], ["Ti", "1b", 0.5, 0.5, 0.5], ["O", "3c", 0, 0.5, 0.5]]}}, "measured": ["Measured at an unlisted temperature: a = 3.905 Å (Longo et al., Physical Chemistry Chemical Physics, 2010; COD 7212245). The relaxed volume is 3.3% larger."], "notes_on_the_results": {"notes": ["Relaxed SrTiO₃: space group Pm-3m, 5 atoms in the primitive cell, 12.30 Å³ per atom, 4.95 g/cm³", "Neighbours: Sr has 12 O at 2.79 Å [SrO₁₂ cuboctahedron]. Ti has 6 O at 1.97 Å [TiO₆ octahedron]. O has 2 Ti at 1.97 Å (180° apart) and 4 Sr at 2.79 Å. The shortest Sr–Ti distance is 3.42 Å, Sr–Sr 3.95 Å and Ti–Ti 3.95 Å.", "Formation energy: −3.384 eV per atom, from fcc Sr (space group Fm-3m), hcp Ti (space group P6_3/mmc) and O₂ molecules.", "Magnetism: no moments survive from a start with parallel spins.", "Band gap (rVV10): 1.81 eV, indirect, from R to Γ. The least direct gap is 2.17 eV, at Γ."]}, "run_times": {"this_calculation": ["VASP, rVV10 single point, 2 runs (5 atoms): 13 s (5×5×5 k-mesh, spin-polarised, light settings) and 26 s (500 k-points) on 16 vCPUs (AMD EPYC).", "The learned potential PET-OMat, finite-difference Hessian to precondition DFT's relaxation (5 atoms): 8 s on 4 vCPUs (Intel Xeon).", "VASP, rVV10 relaxation (5 atoms, 5×5×5 k-mesh, 3 steps): 29 s on 16 vCPUs (AMD EPYC).", "VASP, rVV10 single point with band energies (5 atoms, 128 k-points, bands at 49 k-points): 53 s on 16 vCPUs (AMD EPYC).", "Together these used 33 vCPU-minutes."]}}